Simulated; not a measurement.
{"formula": "Hg3VSe2F6", "space_group": "C2/m", "property": "Bader charges", "method": {"name": "r²SCAN+U+rVV10 (U = 1 eV on V), with Bader's analysis of the density", "program": "our DFT code", "known_error": "In our tests on over 100 crystals, our DFT code's and VASP's mean charges of an element differed by 0.01 e in the median, and by about 0.3 e at most, in perchlorates, where our DFT code's match a calculation with all the electrons."}, "notes": ["A Bader charge is not an oxidation state: in a salt it's usually smaller, and in an alloy it also counts how the atoms share the space.", "Our own script averages the atoms' charges, and gives any maximum of the density on a bond between two like atoms of a non-metal or metalloid to those atoms.", "The values leave out spin–orbit coupling.", "The remaining notes are on the crystal's structure and ground state.", "In our tests on five chlorides and bromides, the gap in r²SCAN with a U was up to 1.5 eV too narrow. We have tested no fluoride, whose gap may be several eV too narrow.", "r²SCAN+U+rVV10 can choose the wrong magnetic order, or give one to a crystal that really has none.", "A U can give moments to a compound with one d electron that really has none, as it does the metal SrVO₃, and VO₂, whose ions really pair.", "With a U, an order of the d orbitals can distort a crystal far more than it really does."], "caution": "The crystal's structure or ground state is in some doubt; see the notes after the results.", "structure": {"cell": {"a": 12.341, "b": 7.207, "c": 4.651, "beta": 90.42}, "sites": [["Hg", "2a", 0, 0, 0], ["Hg", "4e", 0.25, 0.25, 0], ["V", "2d", 0, 0.5, 0.5], ["Se", "4i", 0.1666, 0, 0.6997], ["F", "4i", 0.3732, 0, 0.2751], ["F", "8j", 0.0604, 0.3146, 0.2806]], "relaxed_in": "r²SCAN+U+rVV10 (U = 1 eV on V)", "starting_structure": "a calculated one, made by putting other elements into a structure from the Materials Project or the Crystallography Open Database and relaxing it with the learned potential PET-OMat"}, "values": {"mean_charges_e": {"Hg": 0.69, "V": 2.44, "Se": -0.14, "F": -0.7}, "mean_basin_volumes_Å3": {"Hg": 22.3, "V": 6.5, "Se": 26.2, "F": 13.5}}, "ground_state": {"method": "r²SCAN+U+rVV10", "program": "our DFT code", "energy_above_hull_meV_per_atom": 0, "magnetic_order": "ferromagnetic", "kind_of_order_is_decided_in_this_method": false}, "notes_on_the_results": {"notes": ["The remaining notes are on the crystal's structure and ground state.", "The crystal's relaxation moved far from the starting structure.", "The crystal's relaxation began in space group P-3m1 with 12 atoms in the primitive cell, and didn't keep that symmetry.", "The magnetic order is undecided, since the lowest states are too close to rank with confidence.", "The gap depends on the order: in r²SCAN+U+rVV10 and on the same k-points, another state, with opposed spins and no net moment, has a gap that is 0.07 eV wider."]}, "run_times": {"this_property": ["Our DFT code, r²SCAN+U+rVV10 single point with Bader charges (12 atoms, 256 k-points, spin-polarised): 47 s on 16 vCPUs (AMD EPYC)."]}}